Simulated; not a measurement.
{"formula": "C5H9N2O4P", "space_group": "P2_1", "property": "orbital make-up of the electronic states", "method": {"name": "r²SCAN+rVV10, with Löwdin's projections of the states", "program": "our DFT code", "known_error": "In our tests on 61 crystals, our DFT code and VASP agreed within 0.05 eV on a centre and 1 point on a share nine times in ten, but another choice of orbitals often changes a share by 10 to 60% of itself, and typically moves a centre by 0.1 eV, or by 0.3 for an early metal's d and 0.7 for a metal's p."}, "notes": ["Our DFT code projects the states on free atoms' orbitals, made orthogonal by Löwdin's method, and our own script averages over energy, so counts and shares are approximate.", "A shell's centre is the mean energy of the middle 80% of its filled states, over all its element's atoms, and its marks are the means around their 10% and 90% points. Its count includes its share of the bonds, so a formally empty shell has one too.", "Energies are from the valence-band top, and states are counted down to −12 eV. A shell may have gaps between its marks, so its centre is a mean and needn't be a level. Weight in a distant band can pull a mark far out, and the centre too.", "The shares of the highest filled and the lowest empty state are means over any states that are degenerate with them. Those within 0.3 eV can differ, since a flatter band nearby can outweigh that state.", "The rest of the states lies in shells that aren't named, such as most elements' outer s, or in no orbital, as between the atoms.", "The remaining notes are on the crystal's structure and ground state.", "In a crystal of molecules, the gap in r²SCAN+rVV10 was typically 35 to 45% narrower than by G₀W₀ in our tests."], "caution": "Some of these results are doubtful; see the notes after them.", "values": {"filled_shells": {"C 2p": {"electrons_per_atom": 2.8, "centre_eV": -5.31, "lower_mark_eV": -10.2, "upper_mark_eV": -1.6}, "H 1s": {"electrons_per_atom": 0.6, "centre_eV": -7.0, "lower_mark_eV": -10.6, "upper_mark_eV": -3.9}, "P 3p": {"electrons_per_atom": 1.1, "centre_eV": -5.79, "lower_mark_eV": -8.7, "upper_mark_eV": -3.3}, "O 2p": {"electrons_per_atom": 5.0, "centre_eV": -3.52, "lower_mark_eV": -8.0, "upper_mark_eV": -1.2}, "N 2p": {"electrons_per_atom": 3.9, "centre_eV": -6.0, "lower_mark_eV": -10.6, "upper_mark_eV": -1.0}}, "shares_within_0.3_eV_of_the_valence_band_top_percent": {"C 2p": 54, "N 2p": 43, "O 2p": 1, "the rest": 1}, "shares_within_0.3_eV_of_the_conduction_band_bottom_percent": {"C 2p": 75, "N 2p": 19, "the rest": 5}, "shares_of_the_highest_filled_state_percent": {"C 2p": 57, "N 2p": 41, "O 2p": 1, "the rest": 1}, "shares_of_the_lowest_empty_state_percent": {"C 2p": 76, "N 2p": 19, "the rest": 5}}, "structure": {"cell": {"a": 8.894, "b": 4.492, "c": 9.942, "beta": 101.01}, "sites": [["C", "2a", 0.1254, 0, 0.3743], ["C", "2a", 0.1636, 0.0733, 0.2468], ["C", "2a", 0.2055, 0.1266, 0.492], ["C", "2a", 0.324, 0.3318, 0.4872], ["C", "2a", 0.3574, 0.3981, 0.3621], ["H", "2a", 0.0029, 0.8186, 0.1274], ["H", "2a", 0.0339, 0.842, 0.3754], ["H", "2a", 0.1334, -0.0033, 0.0399], ["H", "2a", 0.1788, 0.0643, 0.5901], ["H", "2a", 0.2155, 0.8378, 0.8119], ["H", "2a", 0.3032, 0.3422, 0.1527], ["H", "2a", 0.3851, 0.4379, 0.5791], ["H", "2a", 0.4456, 0.5525, 0.346], ["H", "2a", 0.4755, 0.6813, 0.1051], ["P", "2a", 0.2987, 0.39, 0.8767], ["O", "2a", 0.1836, 0.136, 0.8682], ["O", "2a", 0.2305, 0.6343, 0.7704], ["O", "2a", 0.3407, 0.5158, 0.0203], ["O", "2a", 0.4453, 0.2848, 0.8232], ["N", "2a", 0.0939, 0.9573, 0.128], ["N", "2a", 0.2785, 0.2711, 0.2468]], "relaxed_in": "r²SCAN+rVV10", "starting_structure": "a measured one from the Crystallography Open Database"}, "ground_state": {"method": "r²SCAN+rVV10", "program": "our DFT code", "energy_above_hull_meV_per_atom": 138, "magnetic_order": "none"}, "notes_on_the_results": {"notes": ["What a shell has below the lowest energy that is counted, as in the 2s bands of N, O and F, is left out, so its count can be short. That limit may run through a band here, so the marks and centres of C 2p, H 1s and N 2p may depend on it."]}, "run_times": {"this_property": ["Our DFT code, r²SCAN+rVV10 single point with density of states (42 atoms, 54 k-points, 546-point k-mesh for the density of states): 1.9 min on 16 vCPUs (AMD EPYC)."]}}